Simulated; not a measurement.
{"formula": "PdAu2Sn2Sb2", "space_group": "C2/m", "property": "orbital make-up of the electronic states", "method": {"name": "r²SCAN, with Löwdin's projections of the states", "program": "our DFT code", "known_error": "In our tests on 61 crystals, our DFT code and VASP agreed within 0.05 eV on a centre and 1 point on a share nine times in ten, but another choice of orbitals often changes a share by 10 to 60% of itself, and typically moves a centre by 0.1 eV, or by 0.3 for an early metal's d and 0.7 for a metal's p."}, "notes": ["Our DFT code projects the states on free atoms' orbitals, made orthogonal by Löwdin's method, and our own script averages over energy, so counts and shares are approximate.", "A shell's centre is the mean energy of the middle 80% of its filled states, over all its element's atoms, and its marks are the means around their 10% and 90% points. Its count includes its share of the bonds, so a formally empty shell has one too.", "Energies are from the Fermi level, and states are counted down to −12 eV, or −17 for Sn 5s, Sn 5p, Sb 5s and Sb 5p. A shell may have gaps between its marks, so its centre is a mean and needn't be a level. Weight in a distant band can pull a mark far out, and the centre too.", "Densities of states are of both spins, and are converged to about 5%, except beside narrow peaks and in dips. Those at the Fermi level are averaged over about 0.1 eV, so beside a steep edge they take in its tail.", "The rest of the states lies in shells that aren't named, such as most elements' outer s, or in no orbital, as between the atoms. Most metals' empty p shells aren't projected on, so their neighbours' counts and shares take in part of that weight.", "These states are calculated without spin–orbit coupling, which would split Au 5d, Sb 5p and Sn 5p."], "values": {"filled_shells": {"Pd 4d": {"electrons_per_atom": 9.3, "centre_eV": -3.71, "lower_mark_eV": -5.6, "upper_mark_eV": -2.2}, "Au 5d": {"electrons_per_atom": 9.6, "centre_eV": -5.25, "lower_mark_eV": -6.3, "upper_mark_eV": -3.7}, "Sn 5s": {"electrons_per_atom": 1.7, "centre_eV": -7.14, "lower_mark_eV": -9.4, "upper_mark_eV": -1.9}, "Sn 5p": {"electrons_per_atom": 2.5, "centre_eV": -3.42, "lower_mark_eV": -7.4, "upper_mark_eV": -0.6}, "Sb 5s": {"electrons_per_atom": 1.8, "centre_eV": -9.46, "lower_mark_eV": -11.3, "upper_mark_eV": -3.4}, "Sb 5p": {"electrons_per_atom": 3.4, "centre_eV": -3.36, "lower_mark_eV": -6.7, "upper_mark_eV": -0.7}}, "states_at_the_fermi_level_per_eV_per_atom": 0.43, "mean_states_per_eV_per_atom_in_ranges_from_the_fermi_level": {"−1.5 to 0 eV": 0.41, "−0.3 to 0 eV": 0.42, "0 to 0.3 eV": 0.39, "0 to 1.5 eV": 0.4}, "shares_at_the_fermi_level_percent": {"Sb 5p": 34, "Sn 5p": 32, "Pd 4d": 8, "Au 5d": 7, "Sn 5s": 6, "Sb 5s": 5, "the rest": 8}, "states_at_the_fermi_level_per_eV_per_atom_of_its_element": {"Pd 4d": 0.24, "Au 5d": 0.1, "Sn 5s": 0.086, "Sn 5p": 0.48, "Sb 5s": 0.068, "Sb 5p": 0.51}}, "structure": {"cell": {"a": 12.838, "b": 4.293, "c": 7.039, "beta": 122.92}, "sites": [["Pd", "2a", 0, 0, 0], ["Au", "4i", 0.2676, 0, 0.281], ["Sn", "4i", 0.3711, 0, 0.0234], ["Sb", "4i", 0.1036, 0, 0.4541]], "relaxed_in": "r²SCAN", "starting_structure": "a calculated one from the Alexandria database"}, "ground_state": {"method": "r²SCAN", "program": "our DFT code", "energy_above_hull_meV_per_atom": 15, "magnetic_order": "none"}, "notes_on_the_results": {"notes": ["Within 1.5 eV of the Fermi level the density of states, per eV and atom and averaged over about 0.1 eV, is highest (0.51) at the lower end of that range. Within 1.5 eV of the Fermi level it is lowest (0.33) at −0.45 eV."]}, "run_times": {"this_property": ["Our DFT code, r²SCAN single point with density of states (7 atoms, 10×10×10 k-mesh, 18×18×18 k-mesh for the density of states): 69 s on 16 vCPUs (AMD EPYC)."]}}